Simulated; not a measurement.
{"series": "The residual resistivity of RuAl (CsCl type) with Pd on sites of Ru", "what_changes": "their number", "about": "These values are gathered from the members' own records, and the series may have further members that aren't given here. A pair of members is compared in the methods that have both. The methods disagree on it if two put it in opposite orders, each by more than any stated margin, and it's otherwise too close to tell if one is within that margin. Signs are counted likewise. A percentage is null where the mean size is within the margin. Agreement between methods doesn't show that they're right.", "quantities": [{"quantity": "the residual resistivity, in µΩ·cm", "methods_and_checks": ["The Kubo–Greenwood formula on plane-wave DFT in VASP, with our own extrapolation from an added scattering rate η to none, in three random supercells of about 200 sites, with their atoms at rest after relaxations by a learned potential and then PBEsol. The cells' scatter leaves a value unsure by several per cent or more, in all the methods alike, so close members' order is unsure. We didn't calculate whether a crystal would hold so much disorder. We compared about 680 of our results with about 3 defects for each 100 sites, in PBEsol, with the dilute limit by another method and program, which they needn't match exactly. In hosts with ample carriers, about 530 defects with no spin gave a median of 0.99 times that limit, with four fifths between 0.78 and 1.22 times, and all between 0.3 and 2.5. Another 70 weak scatterers, whose limit is under 5 µΩ·cm, gave 0.8 to 2.3 times, and 34 that were run with spin 0.2 to 1.9. In semimetals and other hosts with few carriers, 46 gave 0.1 to 3.3 times. That leaves out the cases that we call unresolved and ten whose guests lay in another place, and no larger amount was compared. The functionals share these errors, so their spread is no bound on them. This method narrowly passed its lab check on crystals. r²SCAN (or PBEsol, for three with moments) was off by a factor of 1.32 on average, where our limit for passing is 1.35, against the measured residual resistivities of 21 crystals with 2 to 26% of vacancies or solutes. It gave 0.6 to 1.3 times the measured value, but 3.5 times for one nitride whose perfect crystal is unstable. It put in the right order all ten pairs that differ only in amount, and whose measured values differ by over 20%. None had interstitials or exchanged atoms, and none was of NiAl, TiN, Ru, Mo, Rh or Ir."], "members": [{"member": "2.8 for each 100 of all its sites, which is 6% of its Ru sites", "r²SCAN": 5.8, "PBEsol": 5.9, "LDA": 5.9}, {"member": "11.8 for each 100 of all its sites, which is 24% of its Ru sites", "r²SCAN": 23.4, "PBEsol": 23.7, "LDA": 23.7}], "agreement": {"margin": 2.0, "all methods": {"on_each_member's_sign": {"agree": 2, "disagree": 0}, "on_each_pair's_order": {"agree": 1, "disagree": 0}}, "PBEsol against r²SCAN": {"on_each_member's_sign": {"agree": 2, "disagree": 0}, "on_each_pair's_order": {"agree": 1, "disagree": 0}, "mean_difference": 0.2, "mean_absolute_difference_as_percent_of_the_mean_size": 1.4, "mean_absolute_difference_in_changes_between_members_as_percent_of_their_mean_size": 1.1}, "LDA against r²SCAN": {"on_each_member's_sign": {"agree": 2, "disagree": 0}, "on_each_pair's_order": {"agree": 1, "disagree": 0}, "mean_difference": 0.2, "mean_absolute_difference_as_percent_of_the_mean_size": 1.4, "mean_absolute_difference_in_changes_between_members_as_percent_of_their_mean_size": 1.1}}}]}